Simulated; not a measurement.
{"formula": "Tl3Ag(SeO4)2", "space_group": "P-3m1", "property": "spin–orbit splittings at the band edges", "method": {"name": "r²SCAN with spin–orbit coupling", "program": "dft", "known_error": "In our tests on 11 semiconductors with no atom heavier than tellurium, r²SCAN's split-off energies were typically 5% under the measured ones (in Carrier and Wei, arXiv:cond-mat/0403409), while its gaps are usually too narrow, and its spin splittings have had only one test against measurement (Sakano et al., arXiv:1205.3005)."}, "notes": ["The bands, and so the gap, were made self-consistent with spin–orbit coupling, with no atom moved.", "The crystal has an inversion, which with time reversal keeps every level twofold, so no band's spins are split.", "The remaining notes are on the crystal's structure and ground state.", "r²SCAN puts Cu's and Ag's filled d levels too high, so such a compound's gap is typically 0.8 to 1.5 eV too narrow, and can close."], "values": {"r²SCAN_gap_without_the_coupling_eV": 3.22, "r²SCAN_gap_with_the_coupling_eV": 3.14, "valence_top_at": "M", "conduction_bottom_at": "A", "valence_spin_splitting_meV": 0, "valence_spin_splitting_coefficient_α_eV_Å": 0, "conduction_spin_splitting_meV": 0, "conduction_spin_splitting_coefficient_α_eV_Å": 0}, "structure": {"cell": {"a": 5.963, "c": 7.777}, "sites": [["Tl", "1a", 0, 0, 0], ["Tl", "2d", "1/3", "2/3", 0.3308], ["Ag", "1b", 0, 0, 0.5], ["Se", "2d", "1/3", "2/3", 0.784], ["O", "2d", "1/3", "2/3", 0.9943], ["O", "6i", 0.1826, 0.8174, 0.7093]], "relaxed_in": "r²SCAN", "starting_structure": "a calculated one from the Alexandria database"}, "ground_state": {"method": "r²SCAN", "program": "dft", "energy_above_hull_meV_per_atom": 13, "magnetic_order": "none"}, "notes_on_the_results": {"notes": ["Without the coupling, neither edge is a threefold level that lies clear of the other bands, so no split-off energy is given."]}, "run_times": {"this_property": ["r²SCAN+SOC single point with band energies (14 atoms, 36 k-points, with a search for the band edges over many further k-points): 6 s on 16 vCPUs (AMD EPYC)."]}}